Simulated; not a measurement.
{"formula": "Ti4AuC3", "space_group": "P6_3/mmc", "property": "plasma frequency and Fermi velocity", "method": {"name": "r²SCAN", "program": "The DFT code and BoltzTraP2 26.3.1", "known_error": "In our tests on 28 metals, its plasma frequencies missed the measured ones by 13% in the median and were mostly too high, most of all in the magnets Fe and FeSn, at 1.7 and 2.6 times the measured."}, "notes": ["BoltzTraP2 interpolated the bands from 676 irreducible k-points. The sums over the Fermi surface are at 300 K, without spin–orbit coupling. The plasma frequency is Drude's, unscreened. All electrons are taken to have one mean free path λ, which isn't calculated. Correlations that make electrons heavier are left out."], "structure": {"cell": {"a": 3.077, "c": 23.481}, "sites": [["Ti", "4e", 0, 0, 0.1541], ["Ti", "4f", "1/3", "2/3", 0.0512], ["Au", "2c", "1/3", "2/3", 0.25], ["C", "2a", 0, 0, 0], ["C", "4f", "1/3", "2/3", 0.6086]], "relaxed_in": "r²SCAN", "starting_structure": "a calculated one from the Open Quantum Materials Database"}, "values": {"plasma_frequency_eV": 3.15, "rms_fermi_velocity_1e5_m_per_s": 3.32, "resistivity_times_mean_free_path_1e-16_ohm_m2": 18.0, "lowest_plasma_frequency_eV": 3.04, "highest_plasma_frequency_eV": 3.36, "resistivity_times_mean_free_path_along_best_axis_1e-16_ohm_m2": 16.2, "resistivity_times_mean_free_path_along_worst_axis_1e-16_ohm_m2": 19.0}, "ground_state": {"method": "r²SCAN", "program": "dft", "energy_above_hull_meV_per_atom": 4, "magnetic_order": "none"}, "notes_on_the_results": {"notes": ["The plasma frequency is 3.04 eV in the ab plane and 3.36 along c, with a root mean square of 3.15. On their own k-mesh, these sums have 0.41 states per eV and atom at the Fermi level.", "The resistivity times λ is 19.0 × 10⁻¹⁶ Ω m² in the ab plane and 16.2 along c, with a harmonic mean of 18.0."]}, "run_times": {"this_property": ["r²SCAN single point with band energies, 7 runs (16 atoms, 338 k-points): from 8 s (bands at 54 k-points) to 29 s (bands at 676 k-points) on 16 vCPUs (AMD EPYC), summing to 2.3 min.", "BoltzTraP2, band interpolation and Boltzmann transport, 4 runs (16 atoms, 6 bands): from 5 s (54 irreducible k-points) to 8 s (676 irreducible k-points) on 4 vCPUs (AMD EPYC), summing to 23 s.", "Together these used 38 vCPU-minutes."]}}